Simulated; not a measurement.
{"formula": "BaAl(BO3)F2", "space_group": "P-62c", "property": "dielectric response", "method": {"name": "r²SCAN perturbation theory, at 0 K", "program": "dft", "known_error": "In our tests against measurements, in r²SCAN, electronic permittivities of main-group and closed-shell compounds were typically 4% too high (65 crystals), and static ones under 20 were 4% off (85, mostly measured at room temperature)."}, "notes": ["The indices and the reflectance, at normal incidence, hold well below the gap and above the vibrations, and the polarisability is by Clausius and Mossotti's relation. A single permittivity is a mean over directions, and the single index and the reflectance follow from the mean electronic permittivity. The principal indices are listed lowest first, and the birefringence is their spread.", "Tensors have x along a and y in the plane of a and b, and a Born tensor is that of the atom at its site's listed position, with a row for each direction of the field.", "The listed frequencies are harmonic, at Γ and transverse, with each degenerate set given once. Stability away from Γ wasn't calculated.", "The static permittivity is for a cell that keeps its shape, so it leaves out any part from a piezoelectric strain.", "The remaining notes are on the crystal's structure and ground state.", "The gap in r²SCAN is typically 20 to 30% too narrow, by our tests."], "structure": {"cell": {"a": 4.887, "c": 9.372}, "sites": [["Ba", "2a", 0, 0, 0], ["Al", "2c", "1/3", "2/3", 0.25], ["B", "2d", "2/3", "1/3", 0.25], ["O", "6h", 0.3829, 0.0555, 0.25], ["F", "4f", "1/3", "2/3", 0.0538]], "relaxed_in": "r²SCAN", "starting_structure": "a calculated one from the Materials Project"}, "values": {"static_permittivity": 8.9, "electronic_permittivity": 2.67, "ionic_permittivity": 6.23, "refractive_index": 1.63, "principal_refractive_indices": [1.608, 1.647, 1.647], "birefringence": 0.038, "reflectance_below_the_gap": 0.058, "electronic_polarisability_Å3_per_formula_unit": 8.27, "static_permittivity_tensor": [[8.72, 0, 0], [0, 8.72, 0], [0, 0, 9.27]], "electronic_permittivity_tensor": [[2.71, 0, 0], [0, 2.71, 0], [0, 0, 2.59]], "born_charges_e": [{"site": "Ba", "mean": 2.71, "tensor": [[2.66, 0, 0], [0, 2.66, 0], [0, 0, 2.81]]}, {"site": "Al", "mean": 2.85, "tensor": [[2.86, 0.14, 0], [-0.14, 2.86, 0], [0, 0, 2.84]]}, {"site": "B", "mean": 2.12, "tensor": [[2.78, -0.01, 0], [0.01, 2.78, 0], [0, 0, 0.79]]}, {"site": "O", "mean": -1.74, "tensor": [[-1.63, -0.32, 0], [-0.31, -2.36, 0], [0, 0, -1.23]]}, {"site": "F", "mean": -1.23, "tensor": [[-1.16, -0.03, 0], [0.03, -1.16, 0], [0, 0, -1.37]]}], "infrared_active_frequencies_cm-1": [121, 122, 127, 248, 272, 375, 502, 515, 517, 703, 746, 747, 1288, 1289], "permittivity_that_each_adds": [0.05, 2.82, 1.75, 0.27, 0.0, 0.08, 0.34, 0.44, 0.04, 0.05, 0.0, 0.13, 0.14, 0.11], "other_optical_frequencies_cm-1": [80, 129, 133, 149, 155, 346, 362, 364, 371, 386, 471, 485, 547, 745, 986, 988], "highest_polar_longitudinal_frequency_cm-1": 1384}, "ground_state": {"method": "r²SCAN", "program": "dft", "energy_above_hull_meV_per_atom": 0, "magnetic_order": "none"}, "notes_on_the_results": {"notes": ["Of the 6.23 that the ions add to the mean permittivity, 2.82 comes from the vibration at 122 cm⁻¹ (kinetic energy 46% Ba, 21% O, 18% F and 11% Al) and 1.75 from that at 127 cm⁻¹ (47% Ba, 25% O and 16% F). The polar vibrations' mean frequency, weighted by what each adds and taken over inverse squares, is 142 cm⁻¹.", "The lowest optical vibration's kinetic energy is 96% Ba, and the highest one's 73% B and 27% O."]}, "run_times": {"this_property": ["r²SCAN DFPT Γ-point phonons, permittivity and Born charges with their ground state (16 atoms, 75 k-points, further k-points of its own for the field's response): 27 s on 16 vCPUs (AMD EPYC)."]}}